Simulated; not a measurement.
{"formula": "SrSnSe2", "space_group": "P4/mmm", "property": "dielectric response", "method": {"name": "r²SCAN perturbation theory for the field, and r²SCAN+rVV10 finite displacements for the vibrations, at 0 K", "program": "dft", "known_error": "In our tests against measurements, in r²SCAN, electronic permittivities were typically 5% off (81 crystals)."}, "notes": ["The remaining notes are on the crystal's structure and ground state.", "With spin–orbit coupling a gap in r²SCAN+rVV10 is usually too narrow, so it needn't be nearer the real one than the gap without."], "caution": "Some of these results are doubtful; see the notes after them.", "structure": {"cell": {"a": 4.33, "c": 6.123}, "sites": [["Sr", "1a", 0, 0, 0], ["Sn", "1d", 0.5, 0.5, 0.5], ["Se", "1b", 0, 0, 0.5], ["Se", "1c", 0.5, 0.5, 0]], "relaxed_in": "r²SCAN+rVV10", "starting_structure": "a calculated one, made by putting other elements into a structure from the Materials Project or the Crystallography Open Database and relaxing it with the learned potential PET-OMat"}, "values": {"static_permittivity": null, "electronic_permittivity": null, "ionic_permittivity": null, "refractive_index": null, "principal_refractive_indices": null, "birefringence": null, "reflectance_below_the_gap": null, "electronic_polarisability_Å3_per_formula_unit": null, "static_permittivity_tensor": null, "electronic_permittivity_tensor": null, "born_charges_e": null, "infrared_active_frequencies_cm-1": null, "permittivity_that_each_adds": null, "other_optical_frequencies_cm-1": null, "highest_polar_longitudinal_frequency_cm-1": null}, "ground_state": {"method": "r²SCAN+rVV10", "program": "dft", "energy_above_hull_meV_per_atom": 29, "magnetic_order": "none"}, "notes_on_the_results": {"notes": ["The numbers that follow are only as calculated, and are too unsure to count as results. In r²SCAN+rVV10 the least direct gap is only 0.12 eV, under our limit of 0.3 eV, below which the response to a field may not be converged.", "Electronic permittivity ε∞, with the ions held: 18.41 in the plane of a and b and 15.94 along c, with a mean of 17.58. Well below the gap and above the vibrations, the mean gives a refractive index of 4.193, and the birefringence is 0.297, with the lower index for a field along c. The least direct gap is only 0.12 eV in r²SCAN+rVV10, whose gaps are usually too narrow, so the electronic permittivity and the figures that grow with it may be too large. In our tests r²SCAN's ε∞ was 7% above measurement in GaAs, but 29% in Cu₂O, whose band edge has d states.", "Born charges in e, as means over directions: Sr +1.97 (principal values +1.76, +2.07 and +2.07), Sn +5.80, Se1 −4.47 (principal values −5.86, −5.86 and −1.69), Se2 −3.30 (principal values −5.96, −1.97 and −1.97).", "The static permittivity is too unsure to count as a result. A vibration at Γ is imaginary, at 80i cm⁻¹, so in r²SCAN+rVV10 the crystal would distort, unless zero-point motion or heat holds it. The ions' response holds only at a minimum. Moving the atoms along the vibration at 80i cm⁻¹ would lower the space group to P4mm. From the electrons and the real vibrations alone, the static permittivity would be 20.2 in the plane of a and b and 17.4 along c, with a mean of 19.3. That leaves out a polar vibration that came out imaginary or at zero, so a real crystal's value may be far higher for a field along that vibration's dipole.", "Optical vibrations at Γ, without the longitudinal shift, in cm⁻¹: 80i*, 75i* (×2), 53* (×2), 83*, 165* (×2), 173*. Those marked * are infrared-active. The lowest optical vibration's kinetic energy is 58% Se and 42% Sn, and the highest one's 58% Se and 42% Sr. With the field that a long polar wave brings, the highest frequency in any direction is 186 cm⁻¹, and that vibration's kinetic energy is 56% Se and 38% Sr.", "By site, the lowest vibration's kinetic energy is 58% Se2 and 42% Sn.", "Spin–orbit coupling closes the gap in r²SCAN+rVV10, so these values, which leave it out, may be far off.", "The remaining notes are on the crystal's structure and ground state.", "Another structure of this formula, one from Alexandria in space group Cm, lies 11 meV per atom below the crystal.", "In r²SCAN+rVV10, a gap as narrow as this crystal's is often half the real one, or less."]}, "run_times": {"this_property": ["r²SCAN+rVV10 finite-difference Γ-point phonons with their ground state (4 atoms, 360 k-points): 22 s on 16 vCPUs (Intel Xeon).", "r²SCAN DFPT permittivity and Born charges with their ground state (4 atoms, 360 k-points, 3,179-point k-mesh for the density and further k-points of its own for the field's response): 5.5 min on 4 vCPUs (Intel Xeon).", "Together these used 28 vCPU-minutes."]}}